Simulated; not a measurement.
{"formula": "Sr6YMn(BO3)6", "space_group": "P-1", "property": "surface energy and band edges", "of": {"face": "(1 0 -3)", "termination": "SrO (out of Sr2BO2), with half a plane of O at 0.17 Å, half a plane of O at 1.04 Å, SrBO (out of Sr2BO2) at 1.30 Å and SrB2O3 at 1.50 Å beneath it as cut"}, "method": {"name": "r²SCAN+U (U = 1.7 eV on Mn) on a slab", "program": "dft"}, "notes": ["The cut isn't flat, but goes round some atoms.", "The cut breaks 21.6 Sr–O (2.52 to 2.86 Å), 2.5 Y–O (2.27 to 2.28 Å) and 1.3 Mn–O (2.20 Å) bonds per nm², for the two new faces together.", "In the slab's middle, the orbitals that have a U started from the crystal's own filling. Near its faces they went on from a thinner slab's, which had started from that too. The free atoms were slightly shaken. The outer ions' other fillings weren't searched, and one may lie lower.", "The slab is bare and stoichiometric. A learned potential (PET-OMat) chose its cut and starting positions, from which r²SCAN+U relaxed it, with its middle held.", "The remaining notes are on the crystal's structure and ground state.", "In our tests on oxides, the gap in r²SCAN with a U missed measured ones by 0.5 eV on average, and was about as often too wide as too narrow.", "r²SCAN+U can choose the wrong magnetic order, or give one to a crystal that really has none.", "With a U, an order of the d orbitals can distort a crystal far more than it really does."], "caution": "Some of these results are doubtful; see the notes after them.", "structure": {"cell": {"a": 7.629, "b": 7.636, "c": 7.786, "alpha": 104.65, "beta": 105.67, "gamma": 105.36}, "sites": [["Sr", "2i", 0.1648, 0.2639, 0.6536], ["Sr", "2i", 0.2703, 0.6494, 0.1625], ["Sr", "2i", 0.3487, 0.8311, 0.7356], ["Y", "1a", 0, 0, 0], ["Mn", "1h", 0.5, 0.5, 0.5], ["B", "2i", 0.0518, 0.3743, 0.2978], ["B", "2i", 0.2968, 0.0498, 0.3782], ["B", "2i", 0.3793, 0.2985, 0.0398], ["O", "2i", 0.008, 0.819, 0.7219], ["O", "2i", 0.0679, 0.5523, 0.8009], ["O", "2i", 0.183, 0.2779, 0.985], ["O", "2i", 0.2015, 0.9302, 0.4528], ["O", "2i", 0.2345, 0.5003, 0.4315], ["O", "2i", 0.2786, 0.9899, 0.1892], ["O", "2i", 0.4284, 0.2346, 0.4993], ["O", "2i", 0.442, 0.1862, 0.9215], ["O", "2i", 0.4926, 0.5627, 0.7892]], "relaxed_in": "r²SCAN+U (U = 1.7 eV on Mn)", "starting_structure": "a calculated one from the Materials Cloud three-dimensional crystals database, as copied in the data set Massive Atomic Diversity", "slab": {"atoms": 224, "thickness_A": 17.6, "surface_cell": {"a": 7.64, "b": 20.59, "gamma": 88.9}}}, "values": {"surface_energy_J_per_m2": null, "ionisation_energy_eV": null, "electron_affinity_eV": null}, "ground_state": {"method": "r²SCAN+U", "program": "dft", "energy_above_hull_meV_per_atom": 0, "magnetic_order": "ferromagnetic", "kind_of_order_is_decided_in_this_method": false}, "notes_on_the_results": {"notes": ["More than 3.5 Å below the face, neighbouring atoms move 0.5 Å against each other as the slab relaxes, so it may no longer be a piece of this crystal. So its figures are unreliable, and none is given as a value.", "The remaining notes are on the crystal's structure and ground state.", "The crystal's relaxation began in space group R-3 with 32 atoms in the primitive cell, and didn't keep that symmetry.", "The magnetic order is undecided, since the lowest states are too close to rank with confidence. The spins lie 7.6 Å or more apart and hardly couple, so they would be paramagnetic at all but the lowest temperatures.", "The gap depends on the order: in r²SCAN+U and on the same k-points, another state, with opposed spins and no net moment, has a gap that is 0.07 eV wider."], "on_the_method": {"known_error": "None applies, since it gives no value."}}, "run_times": {"this_property": ["The learned potential PET-OMat, first guess at the structure, which DFT may not use (32 atoms): 12 s on 4 vCPUs (AMD EPYC).", "The learned potential PET-OMat, screening and relaxations of candidate slabs, 6 runs: from 10 s (at most 96 atoms) to 15 min (at most 96 atoms, 13 faces) on 16 vCPUs (AMD EPYC), summing to 42 min.", "r²SCAN+U relaxation in a fixed cell, 8 runs (spin-polarised): from 55 s (32 atoms, 30 k-points, 7 steps) to 11 min (224 atoms, 3 k-points, cell with vacuum, 7 steps) on 16 vCPUs (AMD EPYC), summing to 33 min.", "r²SCAN+U relaxation in a fixed cell (256 atoms, 6 k-points, spin-polarised, cell with vacuum, 9 steps): 17 min on 32 vCPUs (AMD EPYC).", "r²SCAN+U single point, 10 runs (spin-polarised): from 15 s (32 atoms, 30 k-points) to 19 min (256 atoms, 8 k-points, cell with vacuum) on 16 vCPUs (AMD EPYC), summing to 42 min.", "r²SCAN+U single point with band energies, 3 runs (spin-polarised): from 17 s (32 atoms, 3×3×3 k-mesh, bands at 1 k-point) to 27 min (256 atoms, 8 k-points, bands at 11 k-points, cell with vacuum) on 16 vCPUs (AMD EPYC), summing to 40 min.", "HSE06 single point with band energies (32 atoms, 3×3×3 k-mesh, bands at 1 k-point, spin-polarised): 85 s on 16 vCPUs (AMD EPYC).", "HSE06 single point (160 atoms, 3 k-points, spin-polarised, cell with vacuum): 7.0 h on 32 vCPUs (Intel Xeon).", "Together these used 274 vCPU-hours.", "These runs were for 3 cuts of its faces together."]}}